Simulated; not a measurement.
{"formula": "Mg2Au4Ga", "space_group": "C2/m", "property": "Bader charges", "method": {"name": "r²SCAN, with Bader's analysis of the density", "program": "our DFT code", "known_error": "In our tests on over 100 crystals, our DFT code's and VASP's mean charges of an element differed by 0.01 e in the median, and by about 0.3 e at most, in perchlorates, where our DFT code's match a calculation with all the electrons."}, "notes": ["Sites are numbered by element in the order of the structure's list, and are given only where an element's atoms differ by 0.05 e or more.", "A Bader charge is not an oxidation state: in a salt it's usually smaller, and in an alloy it also counts how the atoms share the space.", "Our own script averages the atoms' charges, and gives any maximum of the density on a bond between two like atoms of a non-metal or metalloid to those atoms.", "Electrons between the atoms, as in an electride, count as an atom's unless the density has a maximum there.", "The values leave out spin–orbit coupling."], "values": {"mean_charges_e": {"Mg": 1.63, "Au": -0.97, "Ga": 0.61}, "charges_of_unlike_sites_e": {"Au1": -1.05, "Au2": -0.88}, "mean_basin_volumes_Å3": {"Mg": 5.9, "Au": 26.5, "Ga": 12.9}}, "structure": {"cell": {"a": 7.719, "b": 4.659, "c": 7.389, "beta": 100}, "sites": [["Mg", "4i", 0.2709, 0, 0.7164], ["Au", "4i", 0.0854, 0, 0.3547], ["Au", "4i", 0.3616, 0, 0.1222], ["Ga", "2a", 0, 0, 0]], "relaxed_in": "r²SCAN", "starting_structure": "a calculated one from the Alexandria database"}, "ground_state": {"method": "r²SCAN", "program": "our DFT code", "energy_above_hull_meV_per_atom": 111, "magnetic_order": "none"}, "run_times": {"this_property": ["Our DFT code, r²SCAN single point with Bader charges (7 atoms, 675 k-points): 45 s on 4 vCPUs (Intel Xeon)."]}}